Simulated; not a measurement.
{"formula": "BiMo2F11", "space_group": "Ibam", "property": "magnetic ground state among collinear orders", "method": {"name": "r²SCAN+U (U = 2.7 eV on Mo)", "program": "dft", "known_error": "On oxides and halides with a U in our tests, it told rightly whether a magnet has a net moment or is an antiferromagnet in 158 of 184, missed measured ordered moments by 0.3 μB on average, and gave an order to 10 of 11 that really have none. Its competing phases and elements may have used any of our builds. Put on one zero, their energies agreed within 0.13 meV per atom in nine of ten, but about one magnetic run in fifty ended in another state."}, "notes": ["The moments are spins alone, and a site's is that within a sphere whose radius is about 0.4 of its atom's shortest bond. That holds only a third to three quarters of a 4d or 5d ion's spin.", "A label such as F3 counts that element's sites, in the structure's order.", "The values with spin–orbit coupling rest on a further run, with no atom moved and the spins started along c. All the others leave it out.", "The gap in r²SCAN+U may be too narrow, but a U on Mo or W can also open a gap in a crystal that is really a metal."], "caution": "Some of these results are doubtful; see the notes after them.", "structure": {"cell": {"a": 7.585, "b": 9.803, "c": 10.862}, "sites": [["Bi", "4a", 0, 0, 0.25], ["Mo", "8j", 0.1376, 0.3201, 0], ["F", "4d", 0.5, 0, 0], ["F", "8j", 0.1319, 0.7189, 0], ["F", "16k", 0.0985, 0.19, 0.1387], ["F", "16k", 0.2391, 0.0703, 0.3716]], "relaxed_in": "r²SCAN+U (U = 2.7 eV on Mo)", "starting_structure": "a calculated one from the Alexandria database"}, "values": {"magnetic_order": "antiferromagnetic", "kind_of_order_is_decided_in_this_method": true, "net_moment_μB_per_formula_unit": 0.0, "site_moments_μB": {"Mo": [1.15, -1.15], "F3": [0.03, -0.03]}, "with_spin_orbit": {"sizes_of_spin_moments_μB": {"Mo": 1.14}}, "without_it_on_the_same_k_points": {"sizes_of_spin_moments_μB": {"Mo": 1.15}}, "list_of_orders": [{"order": "the ground state's order (spins opposed in all of the Mo–Mo pairs at 4.03 Å, all at 4.10 Å, all at 5.82 Å and none at 5.86 Å)", "energy_meV_per_magnetic_atom": -11.7}, {"order": "spins opposed in all of the Mo–Mo pairs at 4.03 Å, all at 4.10 Å, none at 5.82 Å and all at 5.86 Å", "energy_meV_per_magnetic_atom": -11.5}, {"order": "spins opposed in none of the Mo–Mo pairs at 4.03 Å, all at 4.10 Å, all at 5.82 Å and all at 5.86 Å", "energy_meV_per_magnetic_atom": -7.7}, {"order": "spins opposed in none of the Mo–Mo pairs at 4.03 Å, all at 4.10 Å, none at 5.82 Å and none at 5.86 Å", "energy_meV_per_magnetic_atom": -7.7}, {"order": "parallel spins", "energy_meV_per_magnetic_atom": 0}]}, "ground_state": {"method": "r²SCAN+U", "program": "dft", "energy_above_hull_meV_per_atom": 14}, "notes_on_the_results": {"notes": ["By their coarse meshes of k-points, the list's energies can be several meV off.", "Spins are opposed in all of the Mo–Mo pairs at 4.03 Å and in all at 4.10 Å. The spins form (100) layers 1.7 to 2.1 Å apart, two up and two down. The pairs that F bridges at over 140° are Mo–F–Mo at 4.03 Å (161°) and 4.10 Å (180°), all opposed.", "This is the lowest state found from ten collinear starts. The list's distances and energies, per Mo, are from rougher runs with fewer k-points, on the structure relaxed from parallel spins. With the full k-points, and relaxed only where that promised a gain, this state lies 11.7 meV per Mo below parallel spins. Relaxing this order promised next to no gain, so its structure is the one to which the parallel start relaxed. The list leaves out further states, from −6.0 up.", "The electrons with a U may settle in several states, and this is the lowest that a search found in this cell."]}}